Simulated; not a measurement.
{"kind": "a ferroelectric domain wall in a random alloy", "material": "PbTi₀.₈₃₃Zr₀.₁₆₇O₃", "phase": "the tetragonal perovskite (P4mm), whose non-polar parent is cubic", "condition": "on its own relaxed lattice", "wall": "180° wall on (100)", "method": "Plane-wave PAW DFT at 0 K, with no applied field and no zero-point energy, in the DFT code, whose builds are named with the runs below. The main method is r²SCAN+rVV10, on whose forces the structures were relaxed. The periodic cell has 180 sites and two walls, and is 35 Å long. It holds one random arrangement (number 1), with the guests spread evenly over the planes, and its lattice is the single domain's, relaxed in the host's shape. The wall's energy is the mean of four walls, from two cells in which the domains have changed places, so that the alloy's local preference for either domain cancels. One wall was then put at four places, 3.9 Å apart, which climbing elastic bands join, with the wall held flat, so that all the rows of atoms in one plane reverse together. A wall that moves row by row meets lower barriers. The learned potential PET-MAD proposed starts and steps. It relaxed 6 shaken copies of each single domain, 11 of each place of the wall and several starting paths for each band, and DFT tried the lowest. A copy of a single domain in which a row had reversed wasn't counted, though in a rich alloy one can be lower. The values in r²SCAN, PBEsol, LDA and HSE06 are single points on the main method's structures, which tend to agree better than separate relaxations would. In one test such points' barriers in the LDA and HSE06 changed by 15 mJ/m² with the cell's length, or about a fifth of a typical 180° wall's. The DFT code's energies are on a shifted 3×3×1 k-mesh, where the relaxations and the images of the bands had 2×2×1, at a cutoff of 540 eV (510 in HSE06). Its search for lower electronic states was on for each of those points, which were closed shells, without spin.", "numerical_checks": "One arrangement in a small cell is only a sample. Along one series of AlScN the wall's energy strayed from a smooth trend by up to about 20%. Barriers hold only for the cell that is named, since in AlN eight lone defects' effects on one changed by 100% of their mean size, on average, in a cell of twice the area.", "series": ["The 180° wall on (100), in PbTiO₃ alloyed with Zr, in arrangement 1, changing the share of its Ti that is replaced", "The 180° wall on (100), in PbTiO₃ with about 17% of its Ti replaced, in arrangement 1, changing the guests"], "lab_check": "No measured barrier or binding energy was found, nor any directly measured wall energy, so those are unchecked. The check on walls' widths was missed. In the main method PbTiO₃'s 90° wall has a width 2ξ of 3.5 Å, against 10 to 15 Å imaged at room temperature (65 to 77% less), and its energy of 70 mJ/m² is 40% above an estimate from those images (both as quoted in arXiv:cond-mat/0109257). Its 180° wall on SrTiO₃'s lattice goes from −90% to +90% in 1.4 cells, against 2 to 3 (arXiv:2209.01912). BaTiO₃'s 90° wall couldn't be compared, since its unstrained tetragonal phase is unstable at 0 K. PbTiO₃'s c/a is 1.086 in the main method and 1.167 in plain r²SCAN, against 1.064 at room temperature (2 and 10% more; doi:10.1107/S2052520616005114). Fe paired with an oxygen vacancy pins walls more than Nb does, as the hardening of PZT suggests (PMC5458888).", "doubts": ["Some of these results are doubtful; see the notes after them."], "wall_energy_mJ_per_m2": {"r²SCAN+rVV10": 177, "r²SCAN": 179, "PBEsol": 164, "LDA": 179, "HSE06": 193}, "mean_barrier_of_the_three_steps_in_both_directions_mJ_per_m2": {"r²SCAN+rVV10": 81, "r²SCAN": 84, "PBEsol": 81, "LDA": 88, "HSE06": 96}, "agreement": "The methods agree on the sign of the wall's energy, and span 15% of the largest value. The methods agree on the sign of the mean barrier to one step of the wall, and span 16% of the largest value.", "frame": "The wall lies in the xy plane, with the domain A above it and B below, and a step moves it upwards, so that B grows. From the non-polar parent, A's cations are shifted against its anions towards +x, and B's towards −x, and at a 90° wall both towards +z as well. A row is a line of atoms along x.", "steps": [{"band": 1, "cations_in_the_rows_that_reverse": {"Pb": 8, "Ti": 4}, "barrier_upwards_and_downwards_eV": {"r²SCAN+rVV10": [0.436, 0.453], "r²SCAN": [0.45, 0.466], "PBEsol": [0.436, 0.45], "LDA": [0.475, 0.492], "HSE06": [0.519, 0.54]}}, {"band": 2, "cations_in_the_rows_that_reverse": {"Pb": 6, "Ti": 3, "Zr": 1}, "barrier_upwards_and_downwards_eV": {"r²SCAN+rVV10": [0.29, 0.311], "r²SCAN": [0.302, 0.323], "PBEsol": [0.294, 0.312], "LDA": [0.329, 0.347], "HSE06": [0.355, 0.374]}}, {"band": 3, "cations_in_the_rows_that_reverse": {"Pb": 8, "Ti": 3, "Zr": 1}, "barrier_upwards_and_downwards_eV": {"r²SCAN+rVV10": [0.198, 0.306], "r²SCAN": [0.204, 0.316], "PBEsol": [0.196, 0.297], "LDA": [0.194, 0.319], "HSE06": [0.225, 0.356]}}], "in_r²SCAN+rVV10": {"lattice_Å": {"a": 3.923, "c": 4.185}, "shift_between_the_domains_as_a_share_of_the_pure_host's": 0.948, "wall's_area_in_the_cell_Å2": 65.7, "pure_host's_wall_energy_mJ_per_m2": 222, "bonds_and_charges": {"about": "An ion's neighbours are the counter-ions within 1.27 times the mean of its three shortest bonds.", "in_a_single_domain": {"Pb": {"ions_by_number_of_neighbours": {"8": 26, "9": 8, "12": 2}, "shortest_mean_longest_bond_Å": [2.467, 2.691, 3.185], "least_and_most_Bader_charge": [1.4, 1.43]}, "O": {"least_and_most_Bader_charge": [-1.32, -1.18]}, "Ti": {"ions_by_number_of_neighbours": {"5": 18, "6": 12}, "shortest_mean_longest_bond_Å": [1.75, 1.963, 2.414], "least_and_most_Bader_charge": [2.29, 2.33]}, "Zr": {"ions_by_number_of_neighbours": {"6": 6}, "shortest_mean_longest_bond_Å": [1.955, 2.103, 2.394], "least_and_most_Bader_charge": [2.63, 2.63]}}, "within_2.9_Å_of_the_walls": {"Pb": {"ions_by_number_of_neighbours": {"12": 8}, "shortest_mean_longest_bond_Å": [2.464, 2.85, 3.238], "least_and_most_Bader_charge": [1.41, 1.43]}, "O": {"least_and_most_Bader_charge": [-1.32, -1.21]}, "Ti": {"ions_by_number_of_neighbours": {"5": 6, "6": 7}, "shortest_mean_longest_bond_Å": [1.795, 1.971, 2.379], "least_and_most_Bader_charge": [2.3, 2.33]}, "Zr": {"ions_by_number_of_neighbours": {"6": 3}, "shortest_mean_longest_bond_Å": [2.019, 2.096, 2.309], "least_and_most_Bader_charge": [2.64, 2.65]}}}}, "gap_on_the_k-mesh,_which_misses_Γ,_in_a_single_domain_and_with_the_walls_eV": {"r²SCAN+rVV10": [2.51, 2.58], "HSE06": [3.42, 3.48]}, "structure_in_r²SCAN+rVV10": {"about": "The atoms within 2.9 Å of the plane where the domains were joined, in Å.", "cell": [[8.369, 0.0, 0.0], [0.0, 7.846, 0.0], [0.013, -0.007, 35.325]], "atoms": ["Ti 1.908 5.980 -1.945", "O 0.108 5.873 -1.936", "O 2.193 0.001 -2.013", "Ti 1.868 2.023 -1.998", "O 0.074 1.963 -1.957", "O 2.234 3.911 -1.974", "Ti 6.100 5.950 -1.979", "O 4.306 5.861 -1.907", "O 6.395 -0.009 -1.997", "Ti 6.137 2.041 -1.989", "O 4.333 1.957 -1.974", "O 6.397 3.924 -1.972", "Pb -0.227 0.165 -0.042", "O 2.127 5.814 -0.010", "Pb -0.172 4.149 -0.063", "O 2.164 1.907 -0.120", "Pb 4.196 0.259 -0.044", "O 6.350 5.840 -0.037", "Pb 4.032 4.113 -0.142", "O 6.306 1.866 -0.058", "Ti 2.244 5.923 1.906", "O -0.152 5.851 1.960", "O 1.900 -0.074 2.006", "Zr 2.135 1.993 1.930", "O -0.140 1.961 1.881", "O 1.942 4.015 2.031", "Ti 6.419 5.952 1.937", "O 4.055 5.891 1.948", "O 6.187 -0.028 1.913", "Ti 6.363 2.063 1.925", "O 4.172 1.889 1.855", "O 6.158 3.918 1.916"]}, "notes_on_the_results": {"doubts": ["As those two cells relaxed, 1 of their 72 rows moved by over a third of a reversal, so the walls aren't all flat."]}, "run_times": ["r²SCAN+rVV10 relaxation of the unit cell, with starts or steps proposed by the learned potential PET-MAD, and its Berry phases (5 atoms): 31 s on 8 vCPUs (AMD EPYC).", "r²SCAN+rVV10 relaxations and elastic bands of a clean wall in the DFT code, with starts or steps proposed by the learned potential PET-MAD (45 atoms): 1,004 s on 8 vCPUs (AMD EPYC).", "r²SCAN+rVV10 single points, with a search for lower electronic states (45 atoms): 272 s on 8 vCPUs (AMD EPYC).", "r²SCAN+rVV10 relaxations of the alloy's two single domains, in the DFT code, with starts or steps proposed by the learned potential PET-MAD (180 atoms): 584 s on 8 vCPUs (AMD EPYC).", "r²SCAN+rVV10 relaxations of the alloy with the wall at one place, in the DFT code, with starts or steps proposed by the learned potential PET-MAD, 2 runs (180 atoms): 722 to 856 s each on 8 vCPUs (AMD EPYC).", "r²SCAN+rVV10 relaxations of the alloy with the wall at one place, in the DFT code, with starts or steps proposed by the learned potential PET-MAD, 3 runs (180 atoms): 304 to 595 s each on 16 vCPUs (AMD EPYC).", "r²SCAN+rVV10 elastic bands of one step of the wall, in the DFT code, with starts or steps proposed by the learned potential PET-MAD, 3 runs (180 atoms): 996 to 1,779 s each on 16 vCPUs (AMD EPYC, Intel Xeon).", "r²SCAN+rVV10 single points, with a search for lower electronic states (180 atoms): 5,676 s on 16 vCPUs (Intel Xeon).", "r²SCAN single points, with a search for lower electronic states (180 atoms): 5,512 s on 16 vCPUs (Intel Xeon).", "PBEsol single points, with a search for lower electronic states (180 atoms): 2,128 s on 16 vCPUs (Intel Xeon).", "LDA single points, with a search for lower electronic states (180 atoms): 783 s on 16 vCPUs (AMD EPYC).", "HSE06 single points, with a search for lower electronic states (180 atoms): 479 s on one H100."]}